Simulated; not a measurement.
{"material": "amorphous SiO₂/largely crystalline HfO₂ with an oxide layer of 75% Ga and 25% Sc", "family": "dipole layers between amorphous silica and largely crystalline hafnia", "design": {"dopant": "Sc", "codopant": "Ga", "share": 75}, "added_cations_1e14_per_cm2": {"Ga": 5.44, "Sc": 1.81}, "method": "Learned potentials made this structure. NEP89 quenched the two films, and PET-MAD relaxed them, and then, with every mass set to 25 u, melted the middle of the stack at 5000 K, held it at 3200 K for 4.5 ps, cooled it to 1400 K in 9 ps and then to 100 K, and relaxed it. r²SCAN at 500 eV (PAW, Γ point, dipole correction) then relaxed it for up to 12 steps, towards 0.12 eV/Å. Atoms tagged 0 stayed where the potentials put them, and those tagged 2 moved as one body. The undoped stacks' and crystalline oxides' values were calculated beforehand in the DFT code, with the same PAW files. A threshold shift is the vacuum step of a blank, which is the same stack with a layer of HfO₂, less this stack's.", "check_against_measurements": "This method missed its check: for six elements, differences between mean shifts were 0.32 V off, where 0.25 was allowed and predicting no change gives 0.44. That supports a large change's direction, and not its size. The other quantities are unchecked. No measured shift was compared for Ga. Measured with Sc alone, in other stacks: −0.05 V for a whole film of its oxide, with fixed charge taken out (Adachi et al., ECS Transactions 11(4), 157, 2007).", "limits": "There is no silicon channel, gate metal or fixed charge, and the layer was put at the interface by hand. The potentials have no explicit long-range electrostatics. PET-MAD's energies favour large dipoles more than r²SCAN's do, so it probably exaggerates differences between layers. The slab's free faces can set its gap. The melt's height is fixed by an assumed volume for each oxide, which the added thickness mostly repeats.", "note": "This is one small glass. Its step scatters from glass to glass by 0.6 to 1.2 V, depending on the layer, so only the mean of many is a prediction. A state's shares are as the DFT code divides it among the atoms, and another division would give other shares.", "zero_of_the_shifts": "The blank only adds HfO₂ to HfO₂, which should shift nothing, yet its vacuum step lies 0.26 ± 0.05 V from that of the stack with no layer, for an unknown cause. So the zero of these shifts is unsure by about that much, and those from the blank were mostly more negative than the measured ones.", "threshold_shift_of_all_cells_V": {"mean": 0.043, "standard_error": 0.068, "cells": 127, "mean_from_the_stack_with_no_layer": 0.308}, "r2SCAN": {"vacuum_step_hafnia_less_silica_eV": -1.812, "slab_gap_eV": 3.854, "highest_filled_state_shares": {"Si": 0.01, "O": 0.96, "Hf": 0.02, "Sc": 0.0, "Ga": 0.01}, "lowest_empty_state_shares": {"Si": 0.01, "O": 0.48, "Hf": 0.31, "Sc": 0.03, "Ga": 0.17}, "threshold_shift_V": 0.212, "largest_force_left_eV_per_angstrom": 0.085, "dopants": {"Ga": {"effective_coordination_number": 4.0, "oxygen_bond_angstrom": 1.87, "share_of_its_oxygens_on_Si": 0.43, "share_of_its_oxygens_on_Hf": 0.57}, "Sc": {"effective_coordination_number": 5.01, "oxygen_bond_angstrom": 2.11, "share_of_its_oxygens_on_Si": 0.17, "share_of_its_oxygens_on_Hf": 0.75}}, "Si_O_Si_bridges": 42, "oxygens_on_one_Si": 12, "O_O_bonds": 0}, "structure_from_the_learned_potentials": {"cell_angstrom": [10.5, 10.5, 28.0], "elements": "Si Si Si Si O Si O O O O O O O O Si O Si O O O O Si Si O Si O Si Si O Si O Si O O Si O O Si Si O Si O O O Si O Si O O O O O O O O Si O O O Si O O O O O O Si O O O Si O O O O Hf Hf Hf O O Hf O Hf O Hf O O Hf O O Hf Hf O O Hf Hf O O Hf Hf O O O O Hf O O Hf O Hf O O Hf O O O O O O O Hf O O O O Hf Hf O O O O O Hf Hf O O O O O O O O Hf Hf O Sc O O Ga O O O O O Ga O Ga O Ga O O Ga Sc Ga", "tags": "10110101010010101001100110010000001010010001110011011111001011010101111012222222211112211112212111111122111221212121221211121121221112221212222211111111111111111111", "positions_angstrom": [[5.341, 10.389, 11.482], [0.029, 0.477, 6.007], [5.308, 2.931, 11.856], [1.465, 1.04, 9.708], [0.359, 4.674, 5.368], [8.264, 2.934, 11.268], [9.82, 3.483, 7.39], [8.318, 1.313, 11.39], [0.684, 6.24, 7.578], [6.805, 9.706, 11.675], [0.181, 1.954, 5.356], [3.672, 9.9, 7.659], [10.249, 7.466, 9.943], [10.15, 7.222, 5.379], [4.237, 4.042, 9.234], [7.643, 7.976, 5.457], [10.308, 6.141, 8.981], [6.54, 6.491, 7.255], [8.519, 3.264, 5.087], [5.059, 10.404, 9.867], [1.647, 8.59, 12.143], [5.299, 6.483, 8.267], [2.772, 0.63, 7.058], [6.824, 3.472, 11.81], [8.24, 10.243, 11.168], [7.267, 3.893, 7.309], [9.726, 9.904, 8.528], [9.451, 9.003, 13.788], [4.418, 3.445, 7.759], [9.18, 8.419, 5.884], [9.658, 9.838, 5.208], [4.358, 3.107, 6.188], [4.987, 6.878, 5.176], [2.139, 1.494, 8.286], [1.438, 3.92, 10.428], [1.559, 10.446, 6.216], [4.166, 9.484, 12.149], [0.732, 6.16, 5.948], [6.57, 6.749, 5.667], [5.281, 8.007, 8.818], [3.713, 6.039, 5.839], [9.44, 8.628, 7.503], [3.912, 6.239, 7.443], [4.666, 3.011, 10.384], [4.278, 9.249, 9.013], [9.902, 7.458, 13.412], [8.556, 4.02, 8.264], [9.779, 0.637, 7.452], [5.323, 1.343, 12.167], [3.748, 0.617, 16.756], [2.232, 6.563, 5.446], [0.799, 2.424, 10.178], [5.238, 5.341, 9.403], [9.38, 9.503, 12.146], [8.385, 3.262, 9.681], [3.98, 10.301, 15.331], [7.074, 5.351, 5.016], [8.817, 5.601, 8.587], [9.331, 3.48, 12.33], [9.993, 3.36, 5.779], [0.339, 5.008, 10.005], [4.489, 3.806, 12.969], [3.708, 4.437, 5.491], [0.537, 10.211, 9.433], [3.584, 1.677, 6.099], [1.872, 4.028, 11.948], [7.146, 3.866, 5.685], [2.67, 4.304, 9.437], [3.038, 8.697, 9.906], [8.516, 9.884, 9.617], [2.74, 9.423, 11.336], [5.812, 2.971, 5.454], [8.415, 2.799, 18.284], [0.718, 6.615, 22.931], [7.722, 6.614, 22.924], [4.221, 10.496, 21.453], [5.97, 2.66, 22.554], [7.721, 10.497, 21.455], [5.971, 4.131, 21.161], [9.473, 6.659, 20.968], [9.47, 2.66, 22.56], [4.66, 7.921, 18.709], [4.771, 2.473, 16.662], [1.118, 0.666, 16.81], [0.475, 9.205, 17.061], [5.972, 6.658, 20.968], [9.471, 4.131, 21.17], [5.802, 6.212, 18.867], [2.795, 0.324, 14.366], [4.039, 5.445, 19.384], [7.418, 0.136, 15.72], [7.721, 5.245, 21.451], [7.717, 3.808, 22.981], [0.966, 5.489, 19.324], [0.721, 5.247, 21.456], [10.406, 5.772, 15.495], [6.308, 9.017, 16.702], [7.686, 5.353, 19.312], [1.848, 4.155, 18.141], [2.497, 0.793, 18.494], [0.663, 2.46, 14.284], [1.718, 5.626, 14.406], [2.467, 1.411, 20.971], [2.47, 9.384, 21.17], [9.718, 1.245, 18.658], [0.682, 0.019, 19.338], [5.846, 3.679, 18.058], [0.719, 10.498, 21.456], [5.972, 1.408, 20.971], [6.007, 9.522, 18.62], [2.467, 6.662, 20.973], [4.332, 0.096, 19.344], [4.221, 5.246, 21.452], [7.655, 0.309, 19.399], [4.222, 6.612, 22.926], [0.018, 9.854, 14.68], [9.47, 9.382, 21.165], [4.222, 3.805, 22.979], [3.363, 2.687, 18.136], [5.972, 9.38, 21.164], [6.71, 2.233, 19.094], [7.367, 7.978, 18.989], [9.074, 6.173, 17.035], [0.72, 1.365, 22.931], [8.916, 4.455, 15.076], [9.046, 6.92, 18.894], [2.47, 2.659, 22.556], [2.78, 6.197, 17.24], [7.719, 9.056, 22.981], [0.718, 9.057, 22.982], [0.268, 7.894, 18.605], [0.757, 4.408, 16.577], [2.499, 7.283, 18.861], [2.469, 7.91, 22.558], [4.221, 9.054, 22.98], [0.721, 3.808, 22.984], [0.828, 2.503, 18.699], [7.721, 1.365, 22.93], [2.34, 9.125, 17.966], [4.22, 1.363, 22.925], [2.471, 4.132, 21.167], [9.47, 1.411, 20.974], [5.971, 7.908, 22.554], [9.47, 7.909, 22.554], [6.229, 3.636, 15.536], [2.215, 3.765, 13.792], [5.467, 0.409, 14.984], [6.262, 1.091, 17.499], [1.14, 0.826, 14.929], [8.033, 9.136, 14.527], [8.348, 1.581, 14.842], [4.521, 6.333, 14.833], [6.262, 6.164, 16.899], [3.564, 3.507, 15.421], [4.958, 4.548, 14.605], [9.128, 10.328, 17.217], [0.084, 7.847, 11.669], [0.921, 7.624, 15.883], [9.31, 2.921, 14.072], [3.878, 8.631, 15.513], [2.368, 0.485, 10.948], [5.418, 7.558, 15.983], [7.614, 4.503, 16.791], [2.688, 6.872, 15.454]]}, "structure_after_r2SCAN": {"cell_angstrom": [10.5, 10.5, 28.0], "elements": "Si Si Si Si O Si O O O O O O O O Si O Si O O O O Si Si O Si O Si Si O Si O Si O O Si O O Si Si O Si O O O Si O Si O O O O O O O O Si O O O Si O O O O O O Si O O O Si O O O O Hf Hf Hf O O Hf O Hf O Hf O O Hf O O Hf Hf O O Hf Hf O O Hf Hf O O O O Hf O O Hf O Hf O O Hf O O O O O O O Hf O O O O Hf Hf O O O O O Hf Hf O O O O O O O O Hf Hf O Sc O O Ga O O O O O Ga O Ga O Ga O O Ga Sc Ga", "tags": "10110101010010101001100110010000001010010001110011011111001011010101111012222222211112211112212111111122111221212121221211121121221112221212222211111111111111111111", "positions_angstrom": [[5.386, 10.379, 11.445], [0.029, 0.477, 6.007], [5.335, 2.918, 11.79], [1.467, 1.04, 9.706], [0.359, 4.674, 5.368], [8.293, 2.922, 11.221], [9.82, 3.483, 7.39], [8.381, 1.305, 11.401], [0.684, 6.24, 7.578], [6.848, 9.703, 11.666], [0.181, 1.954, 5.356], [3.672, 9.9, 7.659], [10.27, 7.481, 9.893], [10.15, 7.222, 5.379], [4.228, 4.052, 9.219], [7.643, 7.976, 5.457], [10.311, 6.135, 8.964], [6.54, 6.491, 7.255], [8.519, 3.264, 5.087], [5.099, 10.398, 9.836], [1.699, 8.586, 12.127], [5.299, 6.483, 8.267], [2.772, 0.63, 7.058], [6.852, 3.453, 11.759], [8.274, 10.242, 11.14], [7.267, 3.893, 7.309], [9.726, 9.904, 8.528], [9.569, 9.019, 13.677], [4.418, 3.445, 7.759], [9.18, 8.419, 5.884], [9.658, 9.838, 5.208], [4.358, 3.107, 6.188], [4.987, 6.878, 5.176], [2.139, 1.494, 8.286], [1.436, 3.925, 10.396], [1.559, 10.446, 6.216], [4.219, 9.465, 12.109], [0.732, 6.16, 5.948], [6.57, 6.749, 5.667], [5.298, 8.007, 8.812], [3.713, 6.039, 5.839], [9.44, 8.628, 7.503], [3.912, 6.239, 7.443], [4.666, 2.993, 10.336], [4.298, 9.247, 8.997], [9.996, 7.445, 13.354], [8.556, 4.02, 8.264], [9.779, 0.637, 7.452], [5.35, 1.338, 12.106], [3.92, 0.721, 16.5], [2.232, 6.563, 5.446], [0.805, 2.424, 10.177], [5.23, 5.346, 9.407], [9.449, 9.47, 12.044], [8.378, 3.208, 9.635], [4.143, 10.396, 15.082], [7.074, 5.351, 5.016], [8.817, 5.601, 8.587], [9.395, 3.545, 12.188], [9.993, 3.36, 5.779], [0.33, 5.013, 9.997], [4.523, 3.809, 12.89], [3.708, 4.437, 5.491], [0.53, 10.214, 9.441], [3.584, 1.677, 6.099], [1.907, 4.067, 11.896], [7.146, 3.866, 5.685], [2.659, 4.308, 9.397], [3.059, 8.697, 9.89], [8.495, 9.902, 9.582], [2.783, 9.427, 11.318], [5.812, 2.971, 5.454], [8.624, 2.88, 17.995], [0.926, 6.67, 22.641], [7.929, 6.67, 22.634], [4.428, 10.551, 21.164], [6.178, 2.715, 22.264], [7.928, 10.553, 21.165], [6.178, 4.186, 20.871], [9.68, 6.714, 20.678], [9.677, 2.715, 22.271], [4.844, 7.98, 18.495], [4.971, 2.568, 16.436], [1.264, 0.766, 16.589], [0.652, 9.288, 16.865], [6.179, 6.714, 20.678], [9.679, 4.186, 20.88], [5.983, 6.268, 18.576], [2.942, 0.424, 14.136], [4.231, 5.484, 19.091], [7.582, 0.219, 15.54], [7.929, 5.301, 21.161], [7.924, 3.863, 22.691], [1.216, 5.544, 19.015], [0.928, 5.303, 21.167], [10.576, 5.92, 15.206], [6.446, 9.094, 16.481], [7.886, 5.421, 19.019], [2.12, 4.269, 17.788], [2.704, 0.888, 18.242], [0.804, 2.519, 14.112], [1.904, 5.796, 14.135], [2.675, 1.466, 20.682], [2.677, 9.439, 20.88], [9.975, 1.369, 18.339], [0.873, 0.101, 19.064], [6.064, 3.764, 17.808], [0.926, 10.553, 21.167], [6.18, 1.463, 20.681], [6.186, 9.577, 18.394], [2.674, 6.717, 20.683], [4.531, 0.168, 19.078], [4.428, 5.302, 21.162], [7.835, 0.376, 19.125], [4.43, 6.668, 22.637], [0.161, 9.896, 14.492], [9.677, 9.437, 20.875], [4.429, 3.86, 22.69], [3.598, 2.756, 17.926], [6.179, 9.435, 20.874], [6.937, 2.312, 18.824], [7.56, 8.043, 18.727], [9.263, 6.294, 16.759], [0.927, 1.42, 22.642], [9.097, 4.54, 14.873], [9.23, 7.003, 18.623], [2.678, 2.715, 22.267], [3.005, 6.323, 16.955], [7.926, 9.112, 22.692], [0.925, 9.113, 22.692], [0.459, 7.972, 18.392], [0.986, 4.529, 16.246], [2.7, 7.37, 18.594], [2.677, 7.965, 22.268], [4.429, 9.11, 22.691], [0.928, 3.863, 22.694], [1.066, 2.617, 18.388], [7.928, 1.42, 22.641], [2.534, 9.216, 17.707], [4.427, 1.418, 22.636], [2.678, 4.188, 20.878], [9.677, 1.466, 20.684], [6.178, 7.964, 22.264], [9.677, 7.964, 22.264], [6.402, 3.722, 15.28], [2.355, 3.86, 13.715], [5.637, 0.475, 14.744], [6.453, 1.185, 17.234], [1.277, 0.876, 14.708], [8.164, 9.146, 14.42], [8.51, 1.648, 14.661], [4.712, 6.455, 14.545], [6.443, 6.259, 16.611], [3.706, 3.727, 15.366], [5.106, 4.671, 14.432], [9.299, 10.402, 16.972], [0.172, 7.824, 11.592], [1.102, 7.72, 15.685], [9.476, 2.987, 13.914], [4.042, 8.731, 15.265], [2.391, 0.482, 10.931], [5.615, 7.655, 15.68], [7.823, 4.602, 16.528], [2.872, 7.025, 15.179]]}, "run_times": ["melt and quench of 2 cells with the learned potential PET-MAD, 64 runs (164 atoms): 2,055 to 5,384 s each on 4 vCPUs (AMD EPYC, Intel Xeon).", "r²SCAN relaxation, 128 runs (164 atoms): 103 to 858 s each on 16 vCPUs (AMD EPYC, Intel Xeon).", "HSE06 single point, 4 runs (164 atoms): 388 to 704 s each on 16 vCPUs (AMD EPYC, Intel Xeon)."]}